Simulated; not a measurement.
{"formula": "NbSe3", "space_group": "P2_1/m", "property": "surface energy and work function", "of": {"face": "(1 0 0)", "terminations": ["Se, with Se at 0.11 Å, Se at 0.58 Å and Nb at 1.66 Å beneath it as cut", "Se, with Se at 1.16 Å beneath it as cut"]}, "method": {"name": "r²SCAN+rVV10 on a slab", "program": "dft", "known_error": "In our r²SCAN tests, work functions were 0.2 eV too low on average and up to 0.7 (37 faces of 16 crystals), and five elements' mean surface energies within 21% of measurement; compounds' are untested."}, "notes": ["The surface stress is rough: in our test on one face of a metal, it went from 0.8 to 1.9 N/m with the mesh and the thickness.", "Layers, chains or molecules can stay where the learned potential left them, with forces under the limit, so the outer atoms' moves are unsure.", "The cut isn't flat, but goes round some atoms.", "The cut breaks 3.7 Nb–Se (2.75 to 2.87 Å) and 1.8 Se–Se (2.73 Å) bonds per nm², for the two new faces together.", "The slab's two sides differ, so its energy and stress are their means, and any pair of numbers is in the order of the terminations.", "The slab is bare and stoichiometric. A learned potential (PET-OMat) chose its cut and starting positions, from which r²SCAN+rVV10 relaxed it, with its middle held. A reconstruction may have been missed, and no other thickness was tried."], "structure": {"cell": {"a": 10.087, "b": 3.495, "c": 15.586, "beta": 108.17}, "sites": [["Nb", "2e", 0.0351, 0.25, 0.3825], ["Nb", "2e", 0.3338, 0.25, 0.0389], ["Nb", "2e", 0.3886, 0.25, 0.7066], ["Se", "2e", 0.1235, 0.25, 0.5671], ["Se", "2e", 0.406, 0.25, 0.2241], ["Se", "2e", 0.4619, 0.25, 0.906], ["Se", "2e", 0.5807, 0.25, 0.4124], ["Se", "2e", 0.7551, 0.25, 0.586], ["Se", "2e", 0.7784, 0.25, 0.2518], ["Se", "2e", 0.8281, 0.25, 0.0754], ["Se", "2e", 0.8394, 0.25, 0.9254], ["Se", "2e", 0.934, 0.25, 0.7368]], "relaxed_in": "r²SCAN+rVV10", "starting_structure": "a measured one from the Crystallography Open Database", "slab": {"atoms": 48, "thickness_A": 19.2, "surface_cell": {"a": 3.49, "b": 15.59, "gamma": 90.0}}}, "values": {"mean_surface_energy_J_per_m2": 0.33, "work_function_eV": [5.19, 4.45], "mean_tensile_surface_stress_averaged_over_directions_N_per_m": 0.3, "outer_atoms_move_out_from_slab_middle_A": [{"Se": -0.04}, {"Se": -0.09}]}, "ground_state": {"method": "r²SCAN+rVV10", "program": "dft", "energy_above_hull_meV_per_atom": 0, "magnetic_order": "none"}, "notes_on_the_results": {"notes": ["Another cut of this face gives 0.42 J/m², as the mean of its two sides."]}, "run_times": {"this_property": ["The learned potential PET-OMat, first guess at the structure, which DFT may not use (24 atoms): 11 s on 4 vCPUs (AMD EPYC).", "The learned potential PET-OMat, screening and relaxations of candidate slabs, 3 runs (at most 112 atoms): from 65 s (1 face) to 5.9 min (12 faces) on 16 vCPUs (AMD EPYC), summing to 11 min.", "r²SCAN+rVV10 relaxation in a fixed cell, 5 runs (cell with vacuum): from 76 s (24 atoms, 44 k-points, 6 steps) to 8.4 min (48 atoms, 33 k-points, 7 steps) on 16 vCPUs, summing to 15 min.", "r²SCAN+rVV10 single point, 8 runs: from 60 s (24 atoms, 448 k-points) to 2.3 min (48 atoms, 64 k-points, cell with vacuum) on 16 vCPUs (AMD EPYC), summing to 11 min.", "Together these used 9.9 vCPU-hours.", "These runs were for 5 cuts of its faces together."]}}